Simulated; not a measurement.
{"formula": "RbCoSbF6", "space_group": "P3", "property": "effective masses", "method": {"name": "r²SCAN+U without spin–orbit coupling or phonons, as the bare bands' conductivity masses, averaged over each edge's carriers at 300 K", "program": "The DFT code and BoltzTraP2 26.3.1"}, "notes": ["A carrier's mass is the harmonic mean over directions.", "The distance to the next band is the least at one k-point, among the states within 0.1 eV of the edge.", "A density-of-states mass is that of one band with both spins which would hold as many carriers.", "Spin–orbit coupling on its heavy atoms can change the masses markedly.", "The moments are held in their order, which a real crystal may have lost at 300 K. Another order, even of nearly the same energy, can halve or double a heavy mass.", "Values are capped at 50 mₑ. A heavier mass is only rough, and the interpolation's noise can make it far too light.", "These masses can depend strongly on the U, and with the same U two codes differed by a quarter in one of our tests. Real carriers in such a crystal may hop as small polarons, which are left out.", "Coordinates of k are in the reciprocal axes of the conventional cell.", "The remaining notes are on the crystal's structure and ground state.", "In our tests on five chlorides and bromides, the gap in r²SCAN with a U was up to 1.5 eV too narrow. We have tested no fluoride, whose gap may be several eV too narrow.", "r²SCAN+U can choose the wrong magnetic order, or give one to a crystal that really has none."], "caution": "Some of these results are doubtful; see the notes after them.", "structure": {"cell": {"a": 5.767, "c": 5.347}, "sites": [["Rb", "1a", 0, 0, 0], ["Co", "1b", "1/3", "2/3", 0.4304], ["Sb", "1c", "2/3", "1/3", 0.499], ["F", "3d", 0.0619, 0.3383, 0.6051], ["F", "3d", 0.443, 0.4072, 0.2432]], "relaxed_in": "r²SCAN+U (U = 2.3 eV on Co)", "starting_structure": "a calculated one from the Alexandria database"}, "values": {"electron_mass_mₑ": 22, "electron_masses_by_direction_mₑ": {"in the ab plane": 16, "along c": "over 50"}, "electron_density_of_states_mass_mₑ": 11, "effective_density_of_conduction_states_at_300_K_per_cm3": 8.6e+20, "conduction_bottom_at": "A", "distance_to_the_next_conduction_band_of_its_spin_eV": 0.71, "distance_to_the_conduction_bottom_of_the_other_spin_eV": 0.87, "hole_mass_mₑ": 4.7, "hole_masses_by_direction_mₑ": {"in the ab plane": 3.1, "along c": "over 50"}, "hole_density_of_states_mass_mₑ": 7.6, "effective_density_of_valence_states_at_300_K_per_cm3": 5.2e+20, "valence_top_at": "near k = (0.33, 0.33, 0.49)", "distance_to_the_next_valence_band_of_its_spin_eV": 0.24, "distance_to_the_valence_top_of_the_other_spin_eV": 0.39}, "ground_state": {"method": "r²SCAN+U", "program": "dft", "energy_above_hull_meV_per_atom": 87, "magnetic_order": "ferromagnetic", "kind_of_order_is_decided_in_this_method": false}, "notes_on_the_results": {"notes": ["Electrons, whose edge lies at A: 16.0 mₑ in the ab plane and 79 along c, with a harmonic mean of 21.8. Their density-of-states mass, that of one band with both spins which would hold as many carriers as all their valleys do, is 10.5 mₑ. At the edge's own wavevector, the next band of its spin lies 1.10 eV higher. Among the states within 0.1 eV of the edge, that vertical distance falls to about 0.71 eV. The other spin's edge lies about 0.87 eV higher.", "Holes, whose edge lies at a point near k = (0.33, 0.33, 0.49): 3.15 mₑ in the ab plane and 280 along c, with a harmonic mean of 4.70. Their density-of-states mass, that of one band with both spins which would hold as many carriers as all their valleys do, is 7.59 mₑ. At the edge's own wavevector, the next band of its spin lies 0.39 eV lower. Among the states within 0.1 eV of the edge, that vertical distance falls to about 0.24 eV. The other spin's edge lies about 0.39 eV lower.", "The remaining notes are on the crystal's structure and ground state.", "The magnetic order is undecided, since the lowest states are too close to rank with confidence.", "The gap depends on the order: in r²SCAN+U and on the same k-points, another state, with opposed spins and no net moment, has a gap that is 0.13 eV wider."], "on_the_method": {"known_error": "We have no test on magnets or on bands as narrow as its electrons' and holes', whose masses depend strongly on the functional and the U, and whose real carriers often hop as small polarons."}}, "run_times": {"this_property": ["r²SCAN+U single point with band energies, 5 runs (9 atoms, 324 k-points, spin-polarised): from 12 s (bands at 1 k-point) to 57 s (bands at 320 k-points) on 16 vCPUs (Intel Xeon), summing to 3.0 min.", "BoltzTraP2, band interpolation and Boltzmann transport (9 atoms, 4 bands, 312 irreducible k-points): 5 s on 4 vCPUs (AMD EPYC).", "Together these used 48 vCPU-minutes."]}}